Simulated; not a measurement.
{"formula": "VFeRu3", "space_group": "P-1", "property": "orbital make-up of the electronic states", "method": {"name": "r²SCAN, with Löwdin's projections of the states", "program": "our DFT code", "known_error": "In our tests on 61 crystals, our DFT code and VASP agreed within 0.05 eV on a centre and 1 point on a share nine times in ten, but another choice of orbitals often changes a share by 10 to 60% of itself, and typically moves a centre by 0.1 eV, or by 0.3 for an early metal's d and 0.7 for a metal's p."}, "notes": ["Our DFT code projects the states on free atoms' orbitals, made orthogonal by Löwdin's method, and our own script averages over energy, so counts and shares are approximate.", "A shell's centre is the mean energy of the middle 80% of its filled states, over all its element's atoms, and its marks are the means around their 10% and 90% points. Its count includes its share of the bonds, so a formally empty shell has one too.", "Energies are from the Fermi level, and states are counted down to −12 eV, or −17 for V 3d. A shell may have gaps between its marks, so its centre is a mean and needn't be a level. Weight in a distant band can pull a mark far out, and the centre too.", "Densities of states are of both spins, and are converged to about 5%, except beside narrow peaks and in dips. Those at the Fermi level are averaged over about 0.1 eV, so beside a steep edge they take in its tail.", "The rest of the states lies in shells that aren't named, such as most elements' outer s, or in no orbital, as between the atoms. Most metals' empty p shells aren't projected on, so their neighbours' counts and shares take in part of that weight.", "The remaining notes are on the crystal's structure and ground state.", "r²SCAN puts the magnetic metals Cr, Fe and Co too low in energy beside many of their compounds, so one that has been made can seem unstable, most of all where that element is among its competing phases.", "r²SCAN can give a metal moments that are too large, or that the real one lacks, and can choose the wrong order."], "structure": {"cell": {"a": 4.631, "b": 5.003, "c": 6.863, "alpha": 108.96, "beta": 90.98, "gamma": 116.93}, "sites": [["V", "2i", 0.0464, 0.3982, 0.1616], ["Fe", "2i", 0.2496, 0.8139, 0.5565], ["Ru", "2i", 0.1589, 0.9869, 0.2406], ["Ru", "2i", 0.3561, 0.4025, 0.646], ["Ru", "2i", 0.4362, 0.1967, 0.9452]], "relaxed_in": "r²SCAN", "starting_structure": "a calculated one from the Alexandria database"}, "values": {"filled_shells": {"V 3d": {"electrons_per_atom": 3.8, "centre_eV": -2.03, "lower_mark_eV": -4.8, "upper_mark_eV": -0.3}, "Fe 3d": {"electrons_per_atom": 6.6, "centre_eV": -2.9, "lower_mark_eV": -4.9, "upper_mark_eV": -0.7}, "Ru 4d": {"electrons_per_atom": 7.3, "centre_eV": -3.02, "lower_mark_eV": -5.2, "upper_mark_eV": -0.8}}, "states_at_the_fermi_level_per_eV_per_atom": 0.81, "mean_states_per_eV_per_atom_in_ranges_from_the_fermi_level": {"−1.5 to 0 eV": 1.19, "−0.3 to 0 eV": 0.89, "0 to 0.3 eV": 0.76, "0 to 1.5 eV": 0.99}, "shares_at_the_fermi_level_percent": {"Ru 4d": 45, "V 3d": 24, "Fe 3d": 20, "the rest": 11}, "states_at_the_fermi_level_per_eV_per_atom_of_its_element": {"V 3d": 0.98, "Fe 3d": 0.79, "Ru 4d": 0.6}}, "ground_state": {"method": "r²SCAN", "program": "our DFT code", "energy_above_hull_meV_per_atom": 139, "magnetic_order": "antiferromagnetic"}, "notes_on_the_results": {"notes": ["Within 1.5 eV of the Fermi level the density of states, per eV and atom and averaged over about 0.1 eV, is highest (1.42) at −1.35 eV. Within 1.5 eV of the Fermi level it is lowest (0.74) at +0.10 eV."]}, "run_times": {"this_property": ["Our DFT code, r²SCAN single point with density of states (20 atoms, 192 k-points, 1,320-point k-mesh for the density of states, spin-polarised): 9.5 min on 16 vCPUs (Intel Xeon)."]}}